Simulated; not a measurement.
{"fragment": "CH2", "formula": "CH2", "face": "CoSi₂(111)", "about": "Part of a network of reactions for the thermal atomic layer deposition of CoSi2 on itself. The slab was cut from the crystal at rev-vdW-DF2's lattice (a = 5.349 Å), and is 10.7 Å thick, with its lowest 50% of atoms held and Si outermost. In rev-vdW-DF2 it had the lowest surface energy of 18 endings of 9 low-index faces that aren't polar, each in its smallest cell, at chemical potentials midway between those of the film's equilibria with its two neighbouring solids. In rev-vdW-DF2's tests of this slab with Cl, CO and an adatom, a finer k-mesh than the energies' moved an energy of adsorption by up to 0.02 eV (1.6%), a wider cell (where the site was the same) by 0.01 eV (1.2%), and more held layers by 0.09 eV (7.5%), where the percentages are of those energies' mean size.", "method": "Plane-wave PAW DFT. rev-vdW-DF2 made the structures and vibrations, from starts that learned potentials proposed, and r²SCAN+rVV10, optB88-vdW and RPBE are single points on those structures. optB88-vdW is close kin to rev-vdW-DF2, so their agreement shows little, and RPBE has no dispersion, so it binds large fragments too weakly. A star marks what is adsorbed. Each fragment is alone in its cell on a clean face, where a film that grows is crowded and rough. Energies are electronic, with no zero-point energy unless they say so. The slab is Co36Si72, with its lowest 54 atoms held, in a cell of 1.12 nm² by 25 Å, with a dipole correction. Its k-mesh is 2×2 shifted for structures and 3×3 shifted for energies, which are extrapolated from a Gaussian smearing of 0.2 eV. Each energy had a search for lower electronic states. rev-vdW-DF2's also tested for a magnet, and the other methods have spin only where it found one. Free molecules and solids were relaxed in rev-vdW-DF2 too, in cells and meshes of their own, and each method has one cutoff for them and the slab. Atoms count as bonded within 1.22 times the sum of their covalent radii plus 0.1 Å, and hollows of different stacking aren't told apart. Wavenumbers are with the slab held still, so by the reduced mass the stretch of a bond to one of its atoms is too low, by up to about half where that atom is much the lighter.", "search": "The learned potential PET-MAD relaxed 32 starts, which were made by docking it at random sites. It then tried 16 changes to the lowest. Another learned potential relaxed 96 more starts. DFT relaxed 2 of the proposed structures.", "known_errors": ["Against 9 binding energies of H, O and small molecules on Ru, Rh and Ir, derived from measurements, the mean absolute error was 0.33 eV (29% of the mean size) in rev-vdW-DF2, 0.49 (43%) in r²SCAN+rVV10, 0.33 (29%) in optB88-vdW and 0.29 (25%) in RPBE. In rev-vdW-DF2, all of them were too strong. RPBE's error is mostly that of NH₃ and two alkanes, which it binds too weakly or not at all. In rev-vdW-DF2, 7 differences between them of over 0.2 eV (0.61 on average) were 25% off, and 100% had the right sign. So rev-vdW-DF2 missed our pass mark (0.2 eV and 25%, with differences under 50% off and 85% right in sign). Trends between faces are barely tested. No measured case had a halogen, a precursor or a large ligand, or was on Mo or a compound.", "A random 75 early fragments were searched again, about three times as hard and from another seed. In rev-vdW-DF2 that found a state over 0.1 eV lower (3% of a mean formation energy) in 6 of them, by at most 0.8 eV. The larger ones among them had had about 50 to 65 starts on PET-MAD, where later ones have 112."], "formation_energy_eV": {"reaction": "CH4(g) → CH2* + H2(g)", "rev-vdW-DF2": 0.79, "r²SCAN+rVV10": 0.76, "optB88-vdW": 0.8, "RPBE": 1.18, "range": "0.42 eV, 48% of their mean size (0.04 eV without RPBE)", "signs": "agree"}, "in_rev-vdW-DF2": {"bonded": "C to 1 Co and 1 Si", "bonds_to_the_slab_Å": {"C1–Si(s)": [1.83], "C1–Co(s)": [2.09]}, "own_bonds_Å": {"C1–H2": 1.1, "C1–H3": 1.1}, "bader_charge_e": -0.87, "bader_charges_e": {"C1": -0.93, "H2": 0.03, "H3": 0.03}, "work_function_eV": {"clean": 5.15, "with_it": 5.0}, "d_band_centre_of_the_bonded_atoms_when_clean_eV": -1.26, "largest_move_of_a_slab_atom_Å": 0.13, "wavenumbers_cm-1": "121 320 613 680 747 824 1343 2978 3051", "structure_Å": "C1 0.00 0.00 1.31; H2 -0.35 0.86 1.90; H3 0.57 -0.71 1.92; Co(s) 0.83 0.46 -0.56; Si(s) -1.17 -0.70 0.08"}, "run_times": ["a search for a fragment's poses with the learned potential PET-MAD (111 atoms): 165 s on 16 vCPUs (AMD EPYC).", "relaxations with a learned potential, and not DFT (111 atoms): 7 s on one shared H100.", "rev-vdW-DF2 relaxation of a slab, 3 runs (108 to 111 atoms): 32 to 98 s each on 16 vCPUs (AMD EPYC).", "rev-vdW-DF2 single point on a slab, with a search for lower electronic states, 3 runs (108 to 111 atoms): 21 to 331 s each on 16 vCPUs (AMD EPYC).", "r²SCAN+rVV10 single point on a slab, with a search for lower electronic states, 2 runs (108 to 111 atoms): 135 to 194 s each on 16 vCPUs (AMD EPYC).", "optB88-vdW single point on a slab, with a search for lower electronic states, 2 runs (108 to 111 atoms): 38 to 60 s each on 16 vCPUs (AMD EPYC).", "RPBE single point on a slab, with a search for lower electronic states, 2 runs (108 to 111 atoms): 31 to 34 s each on 16 vCPUs (AMD EPYC).", "rev-vdW-DF2 force constants of an adsorbate by finite differences in the DFT code (111 atoms): 273 s on 16 vCPUs (AMD EPYC)."]}